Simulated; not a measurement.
{"formula": "UNi4Zn", "space_group": "F-43m", "property": "a calculation that gave no result", "of": {"calculation": "the spins' linear response", "settings": {"transition": "Néel", "functional": "r2SCAN"}}, "method": {"name": "the spins' linear response, for the crystal as relaxed in r²SCAN", "program": "dft"}, "notes": ["The remaining notes are on the crystal's structure and ground state.", "A partly filled 5f shell has several states in r²SCAN, and a calculation can end in one that is up to 0.1 eV per atom above the lowest, with another gap and another ranking of the magnetic orders. In our tests, r²SCAN's volumes for metals with moments on uranium ran from 4% too small to 7% too large.", "DFT can miss strong correlation in the 5f bands of uranium, so the real states at the Fermi level may be quite different.", "r²SCAN can give a metal moments that are too large, or that the real one lacks, and can choose the wrong order."], "caution": "The crystal's structure or ground state is in some doubt; see the notes after the results.", "structure": {"cell": {"a": 6.833}, "sites": [["U", "4a", 0, 0, 0], ["Ni", "16e", 0.6238, 0.6238, 0.6238], ["Zn", "4c", 0.25, 0.25, 0.25]], "relaxed_in": "r²SCAN", "starting_structure": "a calculated one from the Materials Project"}, "ground_state": {"method": "r²SCAN", "program": "dft", "energy_above_hull_meV_per_atom": 0, "magnetic_order": "antiferromagnetic"}, "notes_on_the_results": {"notes": ["The calculation in r²SCAN gave no ordering temperature. The response couldn't be completed, as happens where a moment dies on the finer mesh or the state is unstable, so there are no values.", "The remaining notes are on the crystal's structure and ground state.", "The ground state's moments on uranium are the spins alone, without the orbital moments that spin–orbit coupling brings. The real moments on uranium, and their order, may be quite different, and in many such metals they vanish.", "In its magnetic order, a distortion strains the crystal by up to 0.4% and shifts atoms by up to 0.02 Å, which is averaged out in the structure that is given."]}, "run_times": {"this_calculation": ["r²SCAN single point (12 atoms, 108 k-points, spin-polarised, light settings): 42 s on 4 vCPUs (AMD EPYC).", "r²SCAN single point with exchange couplings, stopped by an error (12 atoms, 500 k-points, spin-polarised): 6.1 min on 16 vCPUs (AMD EPYC).", "Together these used 1.7 vCPU-hours."]}}